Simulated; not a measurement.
{"formula": "Cd2Re2O7", "space_group": "I-4m2", "property": "relaxed structure and ground state", "method": {"name": "revTPSS", "program": "VASP 6.6.1", "in_general": "The crystal is relaxed with density functional theory in VASP, a plane-wave PAW code, using revTPSS, a meta-GGA functional, with spin. DFT starts from a learned potential's guess (PET-MAD or PET-OMat) where that lies near the starting structure, and from the starting structure too where the guess goes far. A few collinear magnetic orders are tried wherever a moment survives, and the relaxation keeps the starting symmetry unless such an order lowers it. All this is at 0 K, for perfectly ordered crystals, without zero-point energy, spin–orbit coupling, a Hubbard U or long-range dispersion forces. VASP gives the energies, forces and stresses, and our own optimiser moves the atoms and the cell, with the stress corrected for the finite cutoff.", "caveats": ["In our tests this functional took one or more elements, which it isn't run on, to energies that seem too low by over 0.1 eV per atom. A compound could do the same."]}, "structure": {"cell": {"a": 7.257, "c": 10.318}, "sites": [["Cd", "8i", 0.2386, 0, 0.8628], ["Re", "8i", 0.2501, 0, 0.3754], ["O", "2a", 0, 0, 0], ["O", "2c", 0, 0.5, 0.25], ["O", "4e", 0, 0, 0.2927], ["O", "4f", 0, 0.5, 0.5822], ["O", "8g", 0.3205, 0.3205, 0], ["O", "8h", 0.2985, 0.7985, 0.25]], "relaxed_in": "revTPSS", "starting_structure": "a measured one from the Crystallography Open Database", "before_relaxation": {"space_group": "Fd-3m", "origin_choice": 2, "cell": {"a": 10.219}, "sites": [["Cd", "16c", 0, 0, 0], ["Re", "16d", 0.5, 0.5, 0.5], ["O", "8a", 0.125, 0.125, 0.125], ["O", "48f", 0.4411, 0.125, 0.125]]}}, "values": {"volume_Å3_per_atom": 12.35, "density_g_per_cm3": 8.67, "formation_energy_eV_per_atom": -1.297, "band_gap_eV": 0.0, "magnetic_order": "none"}, "measured": ["Measured at an unlisted temperature, in space group Fd-3m: a = 10.219 Å (Donohue et al., Inorganic Chemistry 4, 1152, 1965; COD 4344503). The relaxed volume is 1.8% larger. The relaxed crystal is less symmetric than the measured one: its cell's shape differs by strains of up to 0.4%, and its atoms are displaced by up to 0.24 Å."], "notes_on_the_results": {"notes": ["Relaxed Cd₂Re₂O₇: space group I-4m2, 22 atoms in the primitive cell, 12.35 Å³ per atom, 8.67 g/cm³", "The crystal began in space group Fd-3m with 22 atoms in the primitive cell, and lost some of that symmetry.", "Neighbours: Cd has 8 O (5 at 2.23 to 2.47 and 3 at 2.79 to 2.95 Å). Re has 6 O at 1.87 to 2.01 Å [ReO₆ octahedron, angles 83 to 96°]. O1 and O2 have 4 Cd at 2.23 to 2.24 Å. O3 and O6 have 2 Re at 1.98 to 2.01 Å (130 to 133° apart) and 2 Cd at 2.36 to 2.47 Å. O4 and O5 have 2 Re at 1.87 to 1.90 Å (146 to 153° apart) and 2 Cd at 2.79 to 2.95 Å. The shortest Cd–Cd distance is 3.46 Å, Cd–Re 3.51 Å and Re–Re 3.63 Å.", "Formation energy: −1.297 eV per atom, from hcp Cd (space group P6_3/mmc), hcp Re (space group P6_3/mmc) and O₂ molecules.", "Magnetism: no moments. This structure was reached by a start whose moments died as it relaxed, and no other start with spin was tried on it.", "This is the lowest state found from 18 collinear starts. On one structure from earlier in the search, far from the final one, rougher runs with fewer k-points give the states these energies in meV per Re, by the share of Re–Re pairs that are opposed: 1/4 at 3.63 Å and 1/3 at 6.28 Å (0.5 to 0.7 μB on Re), −38; half at 3.63 Å and 2/3 at 6.28 Å (0.5 μB on Re), −7.4; half at 3.63 Å and 4/9 at 6.28 Å (0.3 to 0.6 μB on Re), −0.8; parallel (0.4 μB on only 3/4 of the Re), 0. With each relaxed and with the full k-points, this state lies 126 meV per Re below parallel spins. Parallel spins relaxed to another structure, so that difference includes the change of structure.", "Band gap (revTPSS): none, as the valence and conduction bands overlap, by at least 0.30 eV. The density of states at the Fermi level, averaged over about 0.1 eV, is 0.19 per eV per atom."]}, "run_times": {"this_calculation": ["VASP, revTPSS single point, 19 runs (22 atoms, light settings): from 3.4 min (4×4×4 k-mesh) to 15 min (4×4×4 k-mesh, spin-polarised) on 4 vCPUs, summing to 2.9 h.", "VASP, revTPSS single point, 8 runs: from 7.0 min (22 atoms, 4×4×4 k-mesh, spin-polarised, light settings) to 16 min (22 atoms, 6×6×6 k-mesh, spin-polarised) on 16 vCPUs, summing to 93 min.", "The learned potential PET-OMat, finite-difference Hessian to precondition DFT's relaxation, 10 runs: from 10 s (22 atoms) to 17 s (44 atoms) on 4 vCPUs, summing to 2.2 min.", "VASP, revTPSS relaxation, 8 runs: from 5.0 min (22 atoms, 4×4×4 k-mesh, 3 steps) to 3.2 h (44 atoms, 36 k-points, spin-polarised, 10 steps) on 16 vCPUs (AMD EPYC), summing to 10 h.", "VASP, revTPSS relaxation, 2 runs (44 atoms, 108 k-points, spin-polarised): 3.4 h (14 steps) and 4.3 h (19 steps) on 32 vCPUs (AMD EPYC).", "VASP, revTPSS single point with band energies (22 atoms, 200 k-points, bands at 234 k-points): 31 min on 16 vCPUs (AMD EPYC).", "Together these used 452 vCPU-hours."]}}